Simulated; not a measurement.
{"formula": "PbF2", "space_group": "Fm-3m", "property": "an insulator's onset of absorption, refractive index and limiting solar efficiency", "method": {"name": "an absorption spectrum, starting from the crystal as relaxed in r²SCAN", "program": "dft", "settings": {"gap": "own", "wavelength": 589, "thickness": 500}, "run_in": "r²SCAN", "by_quantity": ["optical gap: r²SCAN with independent particles and r²SCAN's gap, where absorption reaches 1 per μm; by direct transitions alone, 0.14 eV above the indirect gap", "birefringence: r²SCAN with independent particles and r²SCAN's gap, at 589 nm; in size", "birefringence: r²SCAN with independent particles and r²SCAN's gap, at long wavelengths; in size", "electronic permittivity: r²SCAN with independent particles and r²SCAN's gap", "refractive index: r²SCAN with independent particles and r²SCAN's gap, at 589 nm", "refractive index: r²SCAN with independent particles and r²SCAN's gap, at long wavelengths"], "in_general": "Direct transitions are summed as independent particles, usually on r²SCAN's bands, and all are moved by one shift, to the chosen method's least direct gap. Excitons, local fields, phonons and spin–orbit coupling are left out. Abbe numbers are typically a quarter too high, and absorption near the edge is often only half the measured. The DFT code gives the shifted dielectric function and the gap's transitions, from few k-points, since it interpolates by k·p theory. Our own scripts work out the absorption, indices, Kane energy and a film's limiting efficiency under NREL's ASTM G173 spectrum."}, "values": {"photon_energy_at_which_absorption_reaches_1_per_μm_in_eV": "5.07 (by direct transitions alone, 0.14 eV above the indirect gap)", "height_of_the_onset_of_absorption_above_the_band_gap_in_eV": 0.14, "Kane_energy_of_the_transition_across_the_least_direct_gap_in_eV": 2.2, "spread_of_the_onset_of_absorption_between_polarisations_in_eV": 0, "absorption_coefficient_at_589_nm_in_per_μm": 0, "limiting_solar_efficiency_of_a_film_500_nm_thick_in_%": 0, "refractive_index_at_589_nm": 1.9, "refractive_index_at_589_nm_if_that_lies_below_the_direct_gap": 1.9, "long-wave_refractive_index_by_independent_particles": 1.86, "electronic_permittivity_by_independent_particles": 3.44, "birefringence_at_589_nm": 0, "birefringence_at_589_nm_if_that_lies_below_the_direct_gap": 0, "long-wave_birefringence_by_independent_particles": 0, "Abbe_number": 27.0}, "structure": {"cell": {"a": 5.921}, "sites": [["Pb", "4a", 0, 0, 0], ["F", "8c", 0.25, 0.25, 0.25]], "relaxed_in": "r²SCAN", "starting_structure": "a measured one from the Crystallography Open Database"}, "notes_on_the_results": {"notes": ["Optical spectrum by independent particles, in the DFT code with r²SCAN, without excitons, local fields, phonons or spin–orbit coupling. The least direct gap is the same as in r²SCAN, 5.07 eV. The band gap in r²SCAN is 4.93 eV, and without phonons nothing is absorbed between the two.", "The transition across r²SCAN's least direct gap, at X, is allowed: its Kane energy 2|p|²/m is 2.20 eV, as a mean over polarisations.", "Averaged over polarisations, absorption reaches 1 per μm (10⁴ cm⁻¹) at 5.07 eV, which is 0.14 eV above the band gap of 4.93 eV, and 10 per μm at 5.25 eV. At 589 nm (2.10 eV) there is none.", "Up to 12 eV, the mean ε₂ has 5 peaks, of which the lowest in energy and the most prominent are 6.6 at 5.8 eV, 5.7 at 7.7 eV, 6.8 at 8.4 eV and 4.7 at 10.2 eV.", "With the ions held, the mean permittivity is 3.44 in the static limit, for a long-wave index of 1.86. At 589 nm the refractive index is 1.90. The index rises by 0.0334 from 656 to 486 nm, for an Abbe number of 27.0.", "So wide a gap takes little sunlight: a film 500 nm thick would have a limiting efficiency of 0.0%.", "With Pb, spin–orbit coupling could lower the edge by anything from almost nothing to about 1.2 eV, depending on which states form it, and any change that the coupling has been found to make in this crystal's gap is a guide to how much."]}, "run_times": {"this_calculation": ["r²SCAN single point with independent-particle optics, 2 runs (3 atoms, 7×7×7 k-mesh): 3 s (1 k-point for the optics, 8 empty bands) and 6 s (12 empty bands) on 4 vCPUs (Intel Xeon)."]}}